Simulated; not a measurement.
{"formula": "CaSi2O5", "space_group": "C2/c", "property": "the elastic constants, and the bulk, shear and Young's moduli", "method": {"name": "small strains, starting from the crystal as relaxed in r²SCAN+D4", "program": "our DFT code", "run_in": "r²SCAN+D4", "as_run": ["Our DFT code strained the relaxed crystal, in r²SCAN+D4."], "by_quantity": ["bulk modulus: r²SCAN+D4, Hill's mean"], "in_general": "The cell is strained slightly along each independent direction, its atoms are relaxed, and the elastic constants are read from the stresses, in the ground state's own method and magnetic order. The moduli are Hill's means for a dense polycrystal at 0 K. They say how a perfect crystal gives at first, and nothing of when it yields or breaks. Our DFT code, VASP or ABINIT gives the forces and stresses, and our own scripts fit the constants to them. Outside our DFT code they also relax the atoms, and they correct VASP's stress for its cutoff."}, "notes": ["Our DFT code strained the relaxed crystal, in r²SCAN+D4."], "caution": "Some of these results are doubtful; see the notes after them.", "structure": {"cell": {"a": 6.331, "b": 8.377, "c": 6.544, "beta": 113.23}, "sites": [["Ca", "4e", 0, 0.3289, 0.25], ["Si", "4a", 0, 0, 0], ["Si", "4e", 0, 0.6858, 0.25], ["O", "4e", 0, 0.0596, 0.25], ["O", "8f", 0.0965, 0.2003, 0.6038], ["O", "8f", 0.1974, 0.4331, 0.914]], "relaxed_in": "r²SCAN+D4", "starting_structure": "a guess that was made from an entry of the Crystallography Open Database, and that a learned potential may have relaxed"}, "values": {"bulk_modulus_in_GPa": 184, "shear_modulus_in_GPa": 74, "Young's_modulus_in_GPa": 195}, "notes_on_the_results": {"notes": ["Elastic constants in GPa (atoms relaxed under strains of about 1%, x along a and y in the plane of a and b): C₁₁ = 282, C₁₂ = 93.0, C₁₃ = 97.3, C₂₂ = 424, C₂₃ = 121, C₃₃ = 387, C₄₄ = 26.6, C₅₅ = 117, C₆₆ = 97.8, C₁₅ = 53.8, C₂₅ = 10.8, C₃₅ = −7.6, C₄₆ = 32.4.", "A polycrystal, by Hill's mean: bulk modulus 184 GPa, shear modulus 73.7 GPa, Young's modulus 195 GPa, Poisson's ratio 0.32. The crystal is so anisotropic that the mean is only a rough guide, since Reuss's and Voigt's bounds put the shear modulus between 47.0 and 100 GPa.", "A scan of these strained cells with the program dftd4 found no sharp step in D4."]}, "run_times": {"this_calculation": ["Our DFT code, r²SCAN+D4 relaxation in a fixed cell for the elastic constants, 9 runs (16 atoms, 120 k-points): from 10 s to 20 s (both of those: 5 steps) on 16 vCPUs, summing to 2.3 min.", "dftd4, D4 dispersion coefficients under strain (16 atoms): 1 s on 4 vCPUs (AMD EPYC).", "Together these used 36 vCPU-minutes."]}}